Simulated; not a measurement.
{"formula": "BeAl2O4", "space_group": "Pnma", "property": "relaxed structure and ground state", "method": {"name": "RPBE", "program": "dft", "in_general": "The crystal is relaxed with density functional theory in a plane-wave PAW code, using RPBE, a GGA functional, with spin. DFT starts from a learned potential's guess (PET-MAD or PET-OMat) where that lies near the starting structure, and from the starting structure too where the guess goes far. A few collinear magnetic orders are tried wherever a moment survives, and the relaxation keeps the starting symmetry unless such an order lowers it. All this is at 0 K, for perfectly ordered crystals, without zero-point energy, spin–orbit coupling, a Hubbard U or long-range dispersion forces."}, "structure": {"cell": {"a": 9.577, "b": 5.571, "c": 4.496}, "sites": [["Be", "4c", 0.0923, 0.25, 0.4327], ["Al", "4a", 0, 0, 0], ["Al", "4c", 0.2728, 0.25, 0.995], ["O", "4c", 0.0905, 0.25, 0.7868], ["O", "4c", 0.4335, 0.25, 0.241], ["O", "8d", 0.1628, 0.0163, 0.2578]], "relaxed_in": "RPBE", "starting_structure": "a measured one from the Crystallography Open Database", "before_relaxation": {"space_group": "Pnma", "cell": {"a": 9.396, "b": 5.471, "c": 4.424}, "sites": [["Be", "4c", 0.0929, 0.25, 0.4333], ["Al", "4a", 0, 0, 0], ["Al", "4c", 0.2731, 0.25, 0.9949], ["O", "4c", 0.0901, 0.25, 0.7874], ["O", "4c", 0.433, 0.25, 0.2422], ["O", "8d", 0.1631, 0.0154, 0.2568]]}}, "values": {"volume_Å3_per_atom": 8.57, "density_g_per_cm3": 3.52, "formation_energy_eV_per_atom": -2.74, "band_gap_eV": 5.96, "least_direct_gap_eV": 5.96, "magnetic_order": "none"}, "measured": ["Measured at 298 K: a = 9.396 Å, b = 5.471 Å and c = 4.424 Å (Hazen and Finger, Physics and Chemistry of Minerals, 1987; COD 9005861). The relaxed volume is 5.5% larger. In the measured cell, the relaxed fractional coordinates put every atom within 0.01 Å of its measured place."], "notes_on_the_results": {"notes": ["Relaxed BeAl₂O₄: space group Pnma, 28 atoms in the primitive cell, 8.57 Å³ per atom, 3.52 g/cm³", "Neighbours: Be has 4 O (1 at 1.59, 2 at 1.66 and 1 at 1.71 Å) [BeO₄ tetrahedron, angles 98 to 118°]. Al1 has 6 O (2 at 1.90, 2 at 1.92 and 2 at 1.94 Å) [AlO₆ octahedron, angles 83 to 97°]. Al2 has 6 O at 1.90 to 2.05 Å [AlO₆ octahedron, angles 79 to 101°]. O1 has 1 Be at 1.59 Å and 3 Al (2 at 1.90 and 1 at 1.98 Å). O2 has 1 Be at 1.71 Å and 3 Al (1 at 1.90 and 2 at 1.92 Å). O3 has 1 Be at 1.66 Å and 3 Al (1 at 1.93, 1 at 1.94 and 1 at 2.05 Å). The shortest Be–Al distance is 2.55 Å, Al–Al 2.79 Å and Be–Be 3.35 Å.", "Formation energy: −2.740 eV per atom, from hcp Be (space group P6_3/mmc), fcc Al (space group Fm-3m) and O₂ molecules.", "Magnetism: no moments survive from a start with parallel spins.", "Band gap (RPBE): 5.96 eV, direct, at Γ."]}, "run_times": {"this_calculation": ["RPBE single point, 2 runs (28 atoms): 10 s (168 k-points) and 16 s (48 k-points, spin-polarised) on 4 vCPUs (Intel Xeon).", "RPBE relaxation (28 atoms, 48 k-points, 6 steps): 33 s on 4 vCPUs (Intel Xeon).", "RPBE single point with band energies (28 atoms, 40 k-points, bands at 78 k-points): 13 s on 16 vCPUs (Intel Xeon).", "RPBE single point with band energies (28 atoms, 40 k-points, bands at 4 k-points): 12 s on 4 vCPUs (Intel Xeon).", "Together these used 8.2 vCPU-minutes."]}}